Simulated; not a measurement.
{"formula": "LaTaO4", "space_group": "P2_1/c", "property": "electronic permittivity and Born charges", "method": {"name": "HSE06 perturbation theory, with the ions held, on the structure from r²SCAN", "program": "dft", "known_error": "In our tests of HSE06 on 19 crystals without moments, the electronic permittivity was typically 2% from the measured one, and at worst 35% too low."}, "notes": ["The indices and the reflectance, at normal incidence, hold well below the gap and above the vibrations, and the polarisability is by Clausius and Mossotti's relation. A single permittivity is a mean over directions, and the single index and the reflectance follow from the mean electronic permittivity. The principal indices are listed lowest first, and the birefringence is their spread.", "Tensors have x along a and y in the plane of a and b, and a Born tensor is that of the atom at its site's listed position, with a row for each direction of the field. An element's sites are numbered in the structure's order.", "The structure's stability wasn't tested in HSE06.", "The values leave out spin–orbit coupling.", "The remaining notes are on the crystal's structure and ground state.", "In a wide-gap oxide of Ti, V, Nb, Ta, Mo or W, the gap in r²SCAN is typically 0 to 15% below the measured edge of absorption, by our tests."], "values": {"electronic_permittivity": 4.4, "refractive_index": 2.1, "principal_refractive_indices": [2.069, 2.11, 2.112], "birefringence": 0.043, "reflectance_below_the_gap": 0.125, "electronic_polarisability_Å3_per_formula_unit": 10.4, "electronic_permittivity_tensor": [[4.28, 0, 0.01], [0, 4.46, 0], [0.01, 0, 4.45]], "born_charges_e": [{"site": "La", "mean": 4.27, "tensor": [[4.03, 0.31, -0.11], [0.02, 4.52, 0.07], [-0.1, -0.05, 4.25]]}, {"site": "Ta", "mean": 7.06, "tensor": [[6.82, -0.32, 0.1], [0.42, 6.91, -0.06], [0.08, 0.79, 7.45]]}, {"site": "O1", "mean": -2.83, "tensor": [[-3.39, -0.38, -0.26], [-0.47, -2.85, 0.17], [-0.19, 0.15, -2.26]]}, {"site": "O2", "mean": -2.7, "tensor": [[-2.37, 0.91, -0.16], [0.97, -3.25, 0.55], [-0.17, 0.51, -2.47]]}, {"site": "O3", "mean": -2.92, "tensor": [[-1.54, -0.37, 0.78], [-0.28, -1.93, -0.22], [0.71, 0.08, -5.3]]}, {"site": "O4", "mean": -2.87, "tensor": [[-3.54, -1.64, -0.34], [-1.59, -3.41, -0.7], [-0.33, -0.67, -1.66]]}]}, "structure": {"cell": {"a": 7.67, "b": 5.576, "c": 7.82, "beta": 101.42}, "sites": [["La", "4e", 0.1553, 0.2274, 0.4028], ["Ta", "4e", 0.3329, 0.7346, 0.1978], ["O", "4e", 0.1183, 0.5172, 0.1687], ["O", "4e", 0.165, -0.0099, 0.1368], ["O", "4e", 0.332, 0.6663, 0.948], ["O", "4e", 0.4473, 0.0833, 0.7894]], "relaxed_in": "r²SCAN", "starting_structure": "a measured one from the Crystallography Open Database"}, "measured": ["The measured electronic permittivity is 4.63, at room temperature, by infrared reflectivity, on a polycrystal (Dias et al., Journal of Alloys and Compounds, 2017)."], "ground_state": {"method": "r²SCAN", "program": "dft", "energy_above_hull_meV_per_atom": 0, "magnetic_order": "none"}, "notes_on_the_results": {"notes": ["The field's k-mesh was a little too coarse. So the response is corrected by two thirds of the change that r²SCAN shows from that mesh to a converged one, since HSE06's electronic permittivity changed by about that share in our tests. Uncorrected, its mean is 4.32."]}, "run_times": {"this_property": ["HSE06 single point (24 atoms, 8 k-points): 95 s on 16 vCPUs (AMD EPYC).", "HSE06 DFPT permittivity and Born charges with their ground state (24 atoms, 8 k-points): 12 min on 16 vCPUs (AMD EPYC).", "r²SCAN DFPT permittivity and Born charges with their ground state, 2 runs (24 atoms): 35 s (8 k-points) and 2.6 min (32 k-points, 256-point k-mesh for the field's response in a reduced basis) on 16 vCPUs (AMD EPYC).", "Together these used 4.5 vCPU-hours."]}}